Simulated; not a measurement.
{"formula": "BaCoAm2S5", "space_group": "I4/mcm", "property": "relaxed structure and formation energy", "method": {"name": "r²SCAN", "program": "dft", "known_error": "On compounds of Pa to Cm in our tests, with or without rVV10, it missed over 50 measured formation enthalpies by 0.07 to 0.08 eV per atom and 147 volumes by 2.2% on average."}, "notes": ["DFT took every step of the relaxation. No distortion of lower symmetry was looked for, except any that an order of spins or orbitals brings, so the crystal may be unstable against one.", "The values with spin–orbit coupling rest on a further run, with no atom moved and the spins started along c. All the others leave it out. With Pa to Cm we haven't tested the coupling's effect on the formation energy against measurement, and it can differ much between functionals and between programs.", "The hull is built from a list of measured and predicted phases of these elements, in the same method. Most of those were relaxed by a learned potential and then loosely by DFT, which in a few left the potential's cell as it was.", "In our tests the cohesive energies of 22 transition metals missed by 0.4 eV per atom on average, and a compound carries its elements' errors in proportion.", "In our tests the cohesive energies of Th to Cm missed by up to 1 eV per atom.", "The density takes Am's mass number as 243.", "The states at the Fermi level are averaged over about 0.1 eV.", "A label such as S1 counts that element's sites, in the structure's order.", "Our list of phases has no other structure of this formula, so none was compared.", "Nearly all the compounds of Am from which the hull is built are copies of like elements' compounds, so a missing competing phase is likelier than usual.", "A partly filled 5f shell has several states in r²SCAN, and a calculation can end in one that is up to 0.1 eV per atom above the lowest, with another gap and another ranking of the magnetic orders. In our tests against measurement, r²SCAN bound trivalent americium too weakly, by about 0.8 eV for each Am atom, and tetravalent by 0.4. So it can make americium divalent where it really isn't.", "The moments on americium are the spins alone, without the orbital moment. In trivalent americium, the usual kind, the orbital moment cancels the spin, so americium may really have no moment.", "Americium has no stable isotope, so this crystal is radioactive.", "r²SCAN puts the filled 5f levels of americium too high and the empty ones too low, which can close a gap, and then makes its magnetic order unreliable.", "Without a U, r²SCAN can turn an insulating sulfide or selenide with moments into a metal, as r²SCAN did GaV₄S₈ in our tests, though most such metals had no gap in HSE06 either.", "r²SCAN can give a metal moments that are too large, or that the real one lacks, and can choose the wrong order."], "values": {"formation_energy_eV_per_atom": -1.769, "energy_above_hull_meV_per_atom": 25, "cohesive_energy_eV_per_atom": 4.67, "band_gap_eV": 0.0, "states_at_fermi_level_per_eV_per_atom": 0.76, "unenhanced_sommerfeld_coefficient_mJ_per_K2_per_mol_of_atoms": 1.79, "density_g_per_cm3": 6.9, "volume_Å3_per_atom": 22.53, "magnetic_order": "ferrimagnetic", "kind_of_order_is_decided_in_this_method": true, "net_moment_μB_per_formula_unit": 9.0, "formation_energy_with_spin_orbit_eV_per_atom": -1.799, "band_gap_with_spin_orbit_eV": 0.0, "states_at_fermi_level_with_spin_orbit_per_eV_per_atom": 0.89, "dimensions_of_bonding": 3, "is_polar": false, "nearest_neighbours_Å": {"Co–S": 2.23, "Am–S": 2.78, "Ba–S": 3.34}, "neighbours": {"Ba": "10 S (8 at 3.34 and 2 at 3.36 Å)", "Co": "4 S at 2.23 Å [CoS₄ tetrahedron, angles 93 to 118°]", "Am": "8 S (2 at 2.78, 2 at 2.91 and 4 at 3.02 Å)", "S1": "4 Am at 2.91 Å and 2 Ba at 3.36 Å", "S2": "1 Co at 2.23 Å, 3 Am (1 at 2.78 and 2 at 3.02 Å) and 2 Ba at 3.34 Å"}, "shortest_distances_of_other_pairs_Å": {"Am–Am": 3.56, "Co–Am": 3.8, "Ba–Co": 3.89}, "lowest_mixture_of_other_formulas": [{"formula": "Am3S4", "space_group": "I-43d", "share_of_atoms": 0.518, "formation_energy_eV_per_atom": -2.149, "structure_is_by_analogy": true}, {"formula": "Co3S4", "space_group": "Fd-3m", "share_of_atoms": 0.259, "formation_energy_eV_per_atom": -0.541, "structure_is_from": "the Materials Project"}, {"formula": "BaS", "space_group": "Fm-3m", "share_of_atoms": 0.222, "formation_energy_eV_per_atom": -2.428, "structure_is_from": "the Materials Project"}], "energy_above_that_mixture_meV_per_atom": 25}, "structure": {"cell": {"a": 7.774, "c": 13.421}, "sites": [["Ba", "4a", 0, 0, 0.25], ["Co", "4b", 0, 0.5, 0.25], ["Am", "8h", 0.1621, 0.6621, 0], ["S", "4c", 0, 0, 0], ["S", "16l", 0.1476, 0.6476, 0.3642]], "relaxed_in": "r²SCAN", "before_relaxation": {"source": "a guess, made by putting other elements into another crystal's structure, with its cell estimated from like compounds, by learned potentials and a fit to DFT's volumes", "space_group": "I4/mcm", "cell": {"a": 7.829, "c": 13.42}, "sites": [["Ba", "4a", 0, 0, 0.25], ["Co", "4b", 0, 0.5, 0.25], ["Am", "8h", 0.163, 0.663, 0], ["S", "4c", 0, 0, 0], ["S", "16l", 0.1454, 0.6454, 0.3646]]}}, "notes_on_the_results": {"notes": ["Through its 10 S, Ba shares faces with 8 Am, edges with 4 Ba and 4 Co, and corners with 2 Ba and 8 Am. Through its 4 S, Co shares edges with 4 Ba and 4 Am, and corners with 4 Am. Through its 8 S, Am shares faces with 4 Ba and 5 Am, edges with 2 Co, and corners with 4 Ba, 2 Co and 2 Am.", "The formation energy is relative to bcc Ba, ferromagnetic fcc Co (lower in r²SCAN than its usual form), distorted double hcp Am (antiferromagnetic in r²SCAN, unlike the real metal) and orthorhombic S₈.", "The relaxed crystal is itself among the listed phases, one built by analogy with a form of BaNd₂CoS₅."]}, "run_times": {"relaxation_and_ground_state": ["r²SCAN single point, 3 runs (18 atoms, spin-polarised): from 64 s (3×3×3 k-mesh) to 2.1 min (75 k-points, light settings) on 4 vCPUs (Intel Xeon), summing to 4.3 min.", "r²SCAN single point, 24 runs (spin-polarised): from 24 s to 5.0 min (both of those: 18 atoms, 75 k-points, light settings) on 16 vCPUs (Intel Xeon), summing to 37 min.", "r²SCAN relaxation, 2 runs (18 atoms, 5×5×5 k-mesh, spin-polarised): 3.0 min (6 steps) and 5.4 min (7 steps) on 16 vCPUs (Intel Xeon).", "r²SCAN single point with band energies, 2 runs (18 atoms, 245 k-points, spin-polarised): 2.0 min (bands at 70 k-points) and 2.2 min (bands at 6 k-points) on 16 vCPUs (Intel Xeon).", "r²SCAN single point with density of states (18 atoms, 75 k-points, 600-point k-mesh for the density of states, spin-polarised): 72 s on 16 vCPUs (Intel Xeon).", "r²SCAN+SOC single point with density of states (18 atoms, 75 k-points, 600-point k-mesh for the density of states): 7.1 min on 16 vCPUs (Intel Xeon).", "Together these used 16 vCPU-hours."]}}